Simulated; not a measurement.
{"formula": "Ca6NbO8", "space_group": "Fm-3m", "property": "band gap and magnetic moments under pressure", "method": {"name": "r²SCAN, from cells of slightly less and more volume with the shape and atoms relaxed, at 0 K", "program": "dft", "known_error": "In our tests of r²SCAN on nine mostly stiff crystals without moments, the gap's dE/d ln V was on average 1.0 eV from the measured one and its dE/dP 7 meV per GPa, though a soft crystal's error per GPa can be many times that, and those tests say nothing of a magnet's slopes."}, "notes": ["The remaining notes are on the crystal's structure and ground state.", "r²SCAN can choose the wrong magnetic order, or give one to a crystal that really has none."], "caution": "The crystal's structure or ground state is in some doubt; see the notes after the results.", "structure": {"cell": {"a": 9.494}, "sites": [["Ca", "24d", 0, 0.25, 0.25], ["Nb", "4a", 0, 0, 0], ["O", "8c", 0.25, 0.25, 0.25], ["O", "24e", 0.2199, 0, 0]], "relaxed_in": "r²SCAN", "starting_structure": "a calculated one from the Alexandria database"}, "values": {"gap_slope_with_pressure_meV_per_GPa": -15.9, "gap_slope_with_log_volume_eV": 1.74, "least_direct_gap_slope_with_log_volume_eV": 1.14, "log_moment_slope_with_log_volume": 0.15, "hydrostatic_bulk_modulus_GPa": 110}, "ground_state": {"method": "r²SCAN", "program": "dft", "energy_above_hull_meV_per_atom": 53, "band_gap_eV": 0.12, "magnetic_order": "antiferromagnetic"}, "notes_on_the_results": {"notes": ["With 1% less and more volume (steps of 0.01 in ln V), and the shape and atoms relaxed, in the same magnetic order, the pressure changes by +1.12 and −1.07 GPa, which is a bulk modulus of 110 GPa.", "The r²SCAN gap changes by −18 meV when squeezed and by +17 meV when stretched, so dE/d ln V is 1.74 eV and dE/dP is −15.9 meV per GPa.", "The least direct gap changes by −12 meV when squeezed and by +11 meV when stretched, so its dE/d ln V is 1.14 eV and its dE/dP is −10.4 meV per GPa.", "The integral of the spin density's size, which is 0.07 μB per atom, changes by −0.17% when squeezed and by +0.14% when stretched, so d ln m/d ln V is 0.15.", "The remaining notes are on the crystal's structure and ground state.", "In its magnetic order, a distortion strains the crystal by up to 0.6% and shifts atoms by up to 0.06 Å, which is averaged out in the structure that is given.", "Without a U, the gap in r²SCAN of a compound with moments on an open d shell can be several times too narrow."]}, "run_times": {"this_property": ["r²SCAN relaxation in a fixed cell, 5 runs (30 atoms, 96 k-points, spin-polarised): from 17 s (1 step) to 44 s (5 steps) on 16 vCPUs (AMD EPYC), summing to 2.0 min.", "r²SCAN single point with band energies, 2 runs (30 atoms, 96 k-points, spin-polarised): 32 s (bands at 39 k-points) and 51 s (bands at 78 k-points) on 16 vCPUs (AMD EPYC).", "Together these used 55 vCPU-minutes."]}}